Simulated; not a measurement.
{"formula": "LiMnO2", "space_group": "Pmmn", "property": "magnetic ordering temperature, exchange couplings and magnons", "method": {"name": "r²SCAN linear response, with a classical Monte Carlo", "program": "The DFT code and UppASD 6.0.2"}, "notes": ["The spins are turned slightly, with all the electrons free to relax, and the energy is mapped on E = −Σ J e·e over pairs of unit vectors, so a positive J favours parallel spins.", "The response leaves out the U with which the crystal was relaxed.", "The Curie–Weiss temperature is much rougher than an ordering temperature, and can have the wrong sign where couplings compete.", "A coupling's neighbours are the number of such pairs that an atom of its first site has, on average.", "With the same couplings, quantum spins S would have mean-field and Curie–Weiss temperatures (S + 1)/S times as large as these classical ones.", "The remaining notes are on the crystal's structure and ground state.", "A real form can lie above another if it is made at high pressure or temperature. DFT can also misrank two forms, as r²SCAN puts rutile above anatase, and hcp Co above bcc.", "In our tests on oxides, the gap in r²SCAN with a U missed measured ones by 0.5 eV on average, and was about as often too wide as too narrow.", "r²SCAN+U can choose the wrong magnetic order, or give one to a crystal that really has none."], "caution": "Some of these results are doubtful; see the notes after them.", "structure": {"origin_choice": 2, "cell": {"a": 2.81, "b": 4.575, "c": 5.731}, "sites": [["Li", "2a", 0.25, 0.25, 0.1169], ["Mn", "2a", 0.25, 0.25, 0.6354], ["O", "2b", 0.25, 0.75, 0.1402], ["O", "2b", 0.25, 0.75, 0.6]], "relaxed_in": "r²SCAN+U (U = 1.7 eV on Mn)", "starting_structure": "a measured one from the Crystallography Open Database"}, "values": {"neel_temperature_K": 212, "mean_field_temperature_K": 423, "curie_weiss_temperature_K": -458, "model_keeps_the_order": true, "magnon_bandwidth_meV": 59, "fastest_magnon_speed_km_per_s": 26, "mean_spins_with_what_they_induce_μB": {"Mn": 3.9}, "chief_couplings": [{"pair": "Mn–Mn", "distance_Å": 2.81, "neighbours": 2, "spins": "opposed", "J_meV": -29.8}, {"pair": "Mn–Mn", "distance_Å": 3.1, "neighbours": 2, "spins": "parallel", "J_meV": -3.3}, {"pair": "Mn–Mn", "distance_Å": 3.1, "neighbours": 2, "spins": "opposed", "J_meV": -2.1}, {"pair": "Mn–Mn", "distance_Å": 4.57, "neighbours": 2, "spins": "opposed", "J_meV": -24.1}, {"pair": "Mn–Mn", "distance_Å": 5.73, "neighbours": 2, "spins": "opposed", "J_meV": -0.37}]}, "measured": ["The measured magnetic order is antiferromagnetic, in a pattern that doubles all three axes, at 11 K, by neutron diffraction, on a powder (Greedan et al., Journal of Solid State Chemistry, 1997).", "The measured Néel temperature is 261.5 K, by neutron diffraction, on a powder (Greedan et al., Journal of Solid State Chemistry, 1997).", "A real order can be non-collinear, or repeat over a longer distance than any of the few arrangements that are calculated."], "ground_state": {"method": "r²SCAN+U", "program": "dft", "energy_above_hull_meV_per_atom": 10, "magnetic_order": "antiferromagnetic"}, "notes_on_the_results": {"notes": ["In this calculation it is an insulator.", "All of one atom's couplings add up to: Mn +107 meV. In such a sum each counts as positive where it favours this order. The model fades them out between 7 and 14 Å, and each sum is of the faded ones, though the chief couplings are given whole. Pairs that the crystal's symmetry relates have different couplings in this order, which no Heisenberg model on a rigid lattice would give. The couplings are therefore averaged, and then add up to: Mn +109 meV. In the model, parallel spins lie 114 meV per spin above this order, with the structure held.", "In the model this order is stable against every small turn, so no spiral, canting or other order lies lower. That is for the averaged couplings. With those that were calculated, a small turn lowers this order's energy. But the DFT code, with all the couplings that its k-mesh gives and none faded out, warned that the order is unstable. So it is doubtful that the order holds, though the model keeps it.", "In one direction its order has next to no stiffness, since its layers or chains are hardly coupled or since couplings cancel, and a lone layer or chain of such spins never quite orders. So the Monte Carlo's figure is only an estimate: the temperature at which the order spreads across the finite sample that was simulated, or across one of its layers. Whether and where the real crystal orders would depend on its anisotropy and on quantum fluctuations, which are left out.", "The magnons are from linear spin-wave theory without anisotropy. The long waves' speed in the slowest direction couldn't be settled.", "The response is on a k-mesh of 150 points, with a smearing of 0.05 eV.", "For Cr, Mn, Fe and Ni, r²SCAN's couplings are usually too strong (judging by Alaei et al., arXiv:2504.15764). Classical spins order too low, which partly hides that in the temperature.", "The remaining notes are on the crystal's structure and ground state.", "The crystal lies 10 meV per atom above another structure of this formula, one built by analogy with a form of LiDyO₂, in space group P2_1/c."]}, "run_times": {"this_property": ["r²SCAN single point (16 atoms, 5×5×5 k-mesh, spin-polarised, light settings): 21 s on 16 vCPUs (AMD EPYC).", "r²SCAN single point with exchange couplings (16 atoms, 150 k-points, spin-polarised): 76 s on 16 vCPUs (Intel Xeon).", "UppASD, classical Heisenberg Monte Carlo temperature scan with the model's ground state and spin waves (4 spins and 620 couplings per cell, supercells of some thousands of spins): 4.0 min on 2 vCPUs (AMD EPYC).", "Together these used 34 vCPU-minutes."]}}